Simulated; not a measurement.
{"film": "amorphous InGaZnO₄ of low density (4.75 g/cm³)", "defect": "one added H", "method": "Plane-wave PAW DFT in VASP 6.6.1, with the potentials In_d, Ga_d_GW, Zn, O and H, at 450 eV, in a periodic amorphous cell of about 72 metal atoms, made self-consistent at the one k-point (¼, ¼, ¼). Each run begins with a rough one in PBEsol, which in a charged cell gives a BRMIX warning, as it starts from neutral atoms. Every run is a single point at a structure that r²SCAN relaxed in our DFT code, in a cell that a learned potential had quenched. A defect's structure is a minimum from a search about one site. It needn't be the lowest there, nor its charge the stable one. The cell has one defect for about 100 O, and a uniform background cancels any charge. Its O are matched to the perfect film's by the least movement, which also names any vacant site, and a distance from the defect is from the nearest of that site and its H. r²SCAN and LAK are meta-GGAs, and HSE06 is a screened hybrid. A quadrupole coupling, as NMR sees it, is C_Q = eQV_zz/h, where V_zz is the largest principal value in size of the electric field gradient at the nucleus, with the atoms at rest and no spin. η is that tensor's asymmetry, from 0 to 1, and near 1 the sign of C_Q means little. Q is 2.85783 for ²H, −25.58 for ¹⁷O, 772 for ¹¹⁵In, 107 for ⁷¹Ga and 122 for ⁶⁷Zn, in mb (Pyykkö, Mol. Phys. 116, 1328, 2018), the last good to 8%. The cores are frozen, so their polarisation is left out. The atoms described are any H, any hydroxyl's O, the nearest metal to any H on metal and, where electrons are trapped, the nearby metal or pair of metals whose spheres gain most s electrons in r²SCAN. Beside an H, those must also match the metals that hold the electrons in our DFT code. If that leaves no O or no metal, the most changed one is added, which is that within 4 Å whose 1s level the defect moves most, up or down. In, Ga and Zn count as bonded to O within 2.65, 2.35 and 2.5 Å, and to H within 2.45, 2.2 and 2.25, and H to O within 1.3.", "film's_making": "The film is modelled by 8 cubic, periodic and stoichiometric cells of 168 atoms, with no surface and no hydrogen of their own. A learned potential cooled each from a melt, at 10 K/ps from 1,900 to 700 K, in a swollen box that it then released, which left it less dense, with wider voids. r²SCAN relaxed the cells to zero pressure, though a cube keeps a shear stress of about 1 GPa, and aged them: it put a vacancy (neutral, and +2) or a proton at each O, or a hydride beside each metal atom, relaxed, undid that and relaxed again, and kept any form that was over 0.04 eV lower with no O–O or metal–metal bond. A wider search can still find lower ones. A sputtered or ALD film isn't made so, and its structure may differ.", "known_errors": "Against PySCF's r²SCAN with all electrons in 11 small molecules, the gradients at In, Ga and Zn were on average 10 to 12% too small with the usual potentials, and 2 to 4% with semicore ones, which free the next s and p shells. With either they were about 4% too small at O, and 3% too large at H. In four cells of amorphous InGaZnO₄, semicore potentials raised In's by 10%, Ga's by 9% and Zn's by 4%. No value here is corrected for that. In five defects' cells with the usual potentials, a cutoff of 600 eV or four k-points moved an element's in r²SCAN by under 1% on average. No larger cell was tried, and no second code has repeated a film.", "lab_check": "Against seven measured couplings of Zn, Ga and O in crystalline oxides and hydroxides, r²SCAN's median miss was 20%, which misses our bar of 15%, LAK's 20% and HSE06's 18%. r²SCAN's were 20 to 26% too small at three Ga, 43% at the one Zn, and up to 17% too large at three O. With semicore potentials, which we tried afterwards, its median miss was 18%. We found none at In or H, or in a film.", "series": "Quadrupole couplings: added H atoms in amorphous InGaZnO₄ of low density (4.75 g/cm³)", "cell": {"name": "cell 5, site 103", "atoms_with_no_defect": "In24 Ga24 Zn24 O96", "side_Å": 13.77, "film's_density_g/cm³": 4.75}, "charge": "−1", "hydrogen_is": "H on metal", "atoms_within_4_Å_of_the_defect_or_described_below,_by_their_numbers_in_this_cell,_xyz_in_Å": "H 168: 0.00 0.00 0.00; Ga 36: 1.57 0.16 0.67; In 20: -1.26 1.17 1.08; In 8: -1.52 0.27 -1.83; O 114: 1.55 -1.62 1.09; O 164: -0.90 2.17 -0.86; O 152: 2.20 0.61 -1.09; O 108: 0.72 1.41 2.08; O 100: -2.67 0.13 -0.10; O 144: -1.24 -0.39 2.47; O 145: -1.58 -2.02 -1.62; O 103: 0.08 0.38 -3.17; In 10: -0.07 -2.39 2.16; O 166: 1.61 -2.02 -2.07; Ga 32: 1.89 -0.22 -2.81; Zn 52: 2.09 2.60 -1.24; In 12: -3.03 -1.89 0.12; Zn 68: 2.49 -2.54 -0.33; Zn 65: -0.03 -3.20 -1.61; O 125: 3.21 0.84 1.39; O 130: -1.68 -3.20 1.10; In 14: 0.16 0.40 3.88", "about_this_form": ["This form came from a search for H on metal, which usually isn't the lowest at this charge: in r²SCAN a hydroxyl beside a metal–metal bond is often lower."], "nuclei": [{"nucleus": "²H of atom 168", "is": "an H on metal", "neighbours_(and_how_many_O_each_metal_has)": "Ga at 1.71 Å (4 O), In at 2.03 Å (5 O), In at 2.40 Å (5 O); nearest O at 2.49 and 2.50 Å", "C_Q_MHz": {"r²SCAN": 0.045, "LAK": 0.046, "HSE06": 0.046}, "η": {"r²SCAN": 0.65, "LAK": 0.66, "HSE06": 0.66}}, {"nucleus": "¹⁷O of atom 125", "is": "the most changed O within 4 Å", "neighbours_(and_how_many_O_each_metal_has)": "Zn at 1.84 Å (4 O), Ga at 1.92 Å (4 O), In at 2.08 Å (5 O)", "from_the_defect_Å": 3.6, "in_the_perfect_film": "Zn at 1.84 Å (3 O), Ga at 1.86 Å (4 O), In at 2.12 Å (5 O)", "moved_from_there_Å": 0.23, "in_the_perfect_film_in_r²SCAN": {"C_Q_MHz": 3.56, "η": 0.3}, "C_Q_MHz": {"r²SCAN": 3.63, "LAK": 3.43, "HSE06": 3.7}, "η": {"r²SCAN": 0.15, "LAK": 0.22, "HSE06": 0.11}}, {"nucleus": "⁷¹Ga of atom 36", "is": "the nearest metal to an H on metal", "neighbours": "O at 1.83, 1.92, 1.92 and 2.06 Å; H at 1.71 Å; nearest metal Zn at 2.89 Å", "from_the_defect_Å": 1.71, "in_the_perfect_film": "O at 1.79, 1.86, 1.86 and 1.94 Å; nearest metal Zn at 2.85 Å", "moved_from_there_Å": 0.3, "in_the_perfect_film_in_r²SCAN": {"C_Q_MHz": 22.6, "η": 0.92}, "C_Q_MHz": {"r²SCAN": 15.6, "LAK": 15.7, "HSE06": 16.0}, "η": {"r²SCAN": 0.82, "LAK": 0.81, "HSE06": 0.81}}], "other_atoms_within_4_Å": {"columns": "the atom (and its neighbours), its distance from the defect in Å, C_Q in MHz in the perfect film in r²SCAN, the same here in r²SCAN, LAK and HSE06, and η here in r²SCAN", "rows": ["In 20 (5 O and 1 H, was 5 O) 2.03 231 147 -145 -154 1.00", "In 8 (5 O and 1 H, was 6 O) 2.40 358 329 326 346 0.65", "O 114 (InGaZn) 2.49 5.24 5.39 4.96 5.60 0.29", "O 164 (In2Ga) 2.50 -3.63 -3.96 -3.77 -4.10 0.39", "O 152 (Ga2Zn2, was Ga2Zn) 2.53 4.27 3.32 3.21 3.38 0.81", "O 108 (In3Ga) 2.61 2.33 1.77 -1.58 1.93 0.80", "O 100 (In3) 2.68 3.60 3.72 3.36 3.85 0.41", "O 144 (In3Zn) 2.79 1.27 1.38 1.40 1.42 0.20", "O 145 (In2GaZn) 3.04 -2.85 -2.70 -2.61 -2.70 0.91", "O 103 (In3Ga) 3.19 -2.93 -2.77 -2.63 -2.89 0.60", "In 10 (5 O) 3.22 -157 -100 -100 -103 0.79", "O 166 (InGaZn2) 3.31 -2.71 -2.31 -2.24 -2.40 0.83", "Ga 32 (5 O) 3.39 -15.5 13.2 13.3 13.7 0.83", "Zn 52 (4 O) 3.56 22.4 21.7 22.3 22.3 0.77", "In 12 (5 O) 3.57 111 138 136 147 0.07", "Zn 68 (4 O) 3.58 -14.2 17.4 17.7 17.7 0.42", "Zn 65 (4 O) 3.58 23.9 23.3 23.8 23.7 0.47", "O 130 (In2Ga) 3.77 5.46 5.72 5.34 5.93 0.36", "In 14 (5 O) 3.90 225 -181 -180 -191 0.87"]}, "run_times": ["r²SCAN ground state, with core levels and field gradients, in VASP, 2 runs (168 to 169 atoms): 758 to 872 s each on 16 vCPUs (Intel Xeon).", "LAK ground state, with core levels and field gradients, in VASP (169 atoms): 1,223 s on 16 vCPUs (Intel Xeon).", "HSE06 ground state, with core levels and field gradients, in VASP (169 atoms): 4,033 s on 16 vCPUs (Intel Xeon)."]}